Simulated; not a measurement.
{"what": "The least recoil energy that knocks F off a surface, as in sputtering and in the ion step of plasma atomic layer etching", "surface": "bare Si(100), with buckled dimers (p(2×2)), then modified (added HF: 4 in the cell, or 3.4 per nm²)", "kick": "It's given to the F atom, along the outward normal.", "series": "Other records change the material, its ending, the modifier, its coverage, the kicked atoms or the angle.", "method": "Born–Oppenheimer molecular dynamics in plane-wave PAW DFT, with r²SCAN in VASP, a cutoff of 400 eV and no dipole correction. It has a shifted 2×2 mesh, Gaussian smearing of 0.08 eV, whose free energy it follows, and the PAW files F, H and Si.", "search": "The kicked atoms are given one common velocity, and the rest start still, at 0 K. Velocity Verlet moves them on VASP's forces, with no thermostat and a time step that keeps each move under about 0.1 Å. As bonds stretch, the electrons are solved again from spin-polarised starts, and a lower state is taken. A trial near the threshold then goes back to about where that state became the lower. The energy that it still gains is added to the outward motion of the kicked atoms and their ligands. A trial ends once the leading atom has turned back, or has come clear, with whatever it carries, by 2.5 Å more than the covalent radii's sum and at least 4 Å, or by 0.8 Å less once it's over the whole slab and pulled by under 0.2 eV/Å. One that does neither in 1.6 ps or 700 steps, or that nears the slab's next image, counts as not leaving. One that is clear counts as leaving if it has energy to spare. That is its kinetic energy along the normal, less the binding that remains and the numerical drift of the total energy, of which a hot molecule, or one with atoms that weren't kicked, is charged only its rise's share. The binding comes from the slab and the fragment calculated apart, each neutral and as it stands. Kicks are tried until one that takes it off and one that doesn't lie within 6%. That assumes that a stronger kick never does less, which can fail where the atom runs into others or can take them with it. Where that seemed likely, a weaker kick was tried too.", "limits": "This is one site and one direction, and counts only the first flight. What leaves is taken to be neutral, and the electrons stay in their lowest state that was found. Their total spin is free to change, which a real flight may be too quick for, and would then cost more. There are no vibrations, which would spread the threshold, and no spin–orbit coupling, which would lower it for a heavy open-shell atom. It isn't the ion energy at which sputtering begins, since an ion passes on only part of its energy, and that has to be turned outwards.", "check_against_measurements": "Three thresholds in r²SCAN were checked against electron-beam damage. A threshold's largest part is the energy to free an atom, which was checked by 24 elements' cohesive energies, without zero-point or spin–orbit terms. In r²SCAN those are a mean of 0.36 eV (6%) off, and the differences between elements 0.51 eV (25%), of which 94% have the right sign. The three thresholds meet the marks that were set beforehand, but those differences miss theirs, of 20%, so a comparison between elemental solids is rough. Its bonds to other elements weren't checked.", "slab": "F₄H₂₀Si₅₆, over 118 Å². The slab was cut from the bulk crystal, with 7 atomic layers and an H-capped back. The lowest 2 layers and their H are held. Of the surface before its modification: The p(2×2) buckling stands in for the real face's closely related c(4×2). The modified layer is the lowest, in r²SCAN+rVV10 in our DFT code, of those that learned potentials proposed after 9,002 trial structures. A plasma leaves a layer that is less ordered, and often thicker. Its lattice is r²SCAN+rVV10's, from our DFT code. Its free atoms were relaxed in r²SCAN in VASP, to a largest force of 0.02 eV/Å.", "threshold_in_r²SCAN": {"eV": 6.7, "between_eV": [6.464, 6.819], "found": "where the spare energy vanishes, by interpolation", "the_F_leaves_just_above_it_as": "F", "ratio_to_the_frozen_removal_energy": 1.16}, "the_kicked_atoms": {"about": "In r²SCAN, before the kick. Bonds are judged by distance, up to 1.25 times the covalent radii's sum, but none is counted between a compound's cations, and only one for an H on a non-metal. Bader's charges scatter by about 0.1 e between like atoms, and divide a bond between the host's own atoms unreliably.", "kicked_mass_Da": 19.0, "depth_of_the_F_under_the_highest_atom_Å": 0.0, "bonds_to_the_rest_Å": {"F–Si": [1.62]}, "Bader_charges_e": {"the_kicked_F": -0.86, "mean_of_the_atoms_that_hold_it": {"Si": 0.78}}, "the_slab's_gap_on_these_k_points_eV": 1.56}, "frozen_removal_energy": {"about": "The energy to take the kicked atoms far away with every atom frozen, theirs and the slab's, as single points on the r²SCAN structure. The slab and the free atoms are each neutral, and each the lowest that a few starting spins led to. The other methods start from r²SCAN's electronic states, and only rVV10 has long-range dispersion. Nothing relaxes, so it's more than a desorption energy.", "eV": {"r²SCAN": 5.8, "r²SCAN+rVV10": 5.84, "PBEsol": 6.17, "RPBE": 5.58, "HSE06": 5.7}, "the_methods": "agree that it costs energy", "spread_eV": 0.59, "spread_%_of_r²SCAN's": 10.2, "moments_in_r²SCAN_μB": {"free F": 1, "the slab that is left": 1.0}}, "trials_in_r²SCAN": [{"kick_eV": 6.464, "outcome": "F comes clear, but would fall back", "after_fs": 87, "steps_calculated": 64, "highest_rise_Å": 3.06, "kinetic_energy_along_the_normal_eV": 0.25, "binding_that_remains_eV": 0.54, "spare_eV": -0.32, "gained_by_changes_of_spin_state_eV": 0.04, "drift_of_the_total_energy_%_of_the_kick": 0.6}, {"kick_eV": 6.819, "outcome": "F leaves", "after_fs": 72, "steps_calculated": 52, "highest_rise_Å": 3.12, "kinetic_energy_along_the_normal_eV": 0.7, "binding_that_remains_eV": 0.52, "spare_eV": 0.16, "gained_by_changes_of_spin_state_eV": 0.03, "drift_of_the_total_energy_%_of_the_kick": 0.4}, {"kick_eV": 8.42, "outcome": "F leaves", "after_fs": 47, "steps_calculated": 35, "highest_rise_Å": 3.0, "kinetic_energy_along_the_normal_eV": 2.62, "binding_that_remains_eV": 0.52, "spare_eV": 2.06, "gained_by_changes_of_spin_state_eV": 0.06, "drift_of_the_total_energy_%_of_the_kick": 0.6}], "the_slowest_flight_that_left": {"about": "In r²SCAN, after the kick of 6.819 eV. The rise, the kinetic energy and the pull are along the normal, for the centre of mass of the kicked atoms with any ligands that hung on them, less any that have broken away. Their moment is that within the PAW spheres, which hold only part of it.", "columns": ["fs", "rise_Å", "kinetic_energy_eV", "the_cell's_potential_energy_eV", "pull_back_eV_per_Å", "moment_μB"], "rows": [[6.76, 0.53, 5.22, 1.56, 3.95, 0.0], [14.87, 1.06, 3.35, 3.23, 2.99, 0.0], [23.87, 1.53, 2.12, 4.33, 2.22, 0.0], [35.87, 2.02, 1.34, 5.16, 1.18, 0.46], [50.87, 2.52, 0.92, 5.66, 0.55, 0.54], [67.37, 3.0, 0.74, 5.73, 0.29, 0.56]], "hardest_pull_eV_per_Å": 3.95, "at_a_rise_of_Å": 0.53, "as_F_comes_clear": {"angle_from_the_normal_deg": 18, "kinetic_energy_of_its_sideways_motion_eV": 0.08, "kinetic_energy_of_the_slab_eV": 0.32, "largest_move_of_an_atom_of_the_slab_Å": 0.44}}, "least_energy_of_a_particle_that_could_give_the_kick": {"about": "By the kinematics of one elastic head-on collision, from the r²SCAN threshold. They hold only for one direct hit from behind the atom, as by an electron that has crossed a thin foil, and aren't thresholds for a plasma's ions.", "an_ion_eV": {"He": 11.7, "Ne": 6.71, "Ar": 7.67, "Kr": 11.1, "Xe": 15.2}, "an_electron_keV": 55.1}, "tests_of_the_method": {"The frozen removal energy in r²SCAN on a Γ-centred 3×3 mesh": {"eV": 5.8, "difference_eV": 0.0, "difference_%": 0.0}, "The frozen removal energy in r²SCAN with harder or semicore PAW files at 600 eV": {"eV": 5.8, "difference_eV": 0.0, "difference_%": 0.0}}, "structure": {"about": "In Å, with atoms counted from 0.", "cell": [[10.872, 0.0, 0.0], [0.0, 10.872, 0.0], [0.0, 0.0, 24.4]], "symbols": ["Si", "Si", "Si", "Si", "Si", "Si", "Si", "Si", "Si", "Si", "Si", "Si", "Si", "Si", "Si", "Si", "H", "H", "H", "H", "H", "H", "H", "H", "H", "H", "H", "H", "H", "H", "H", "H", "Si", "Si", "Si", "Si", "Si", "Si", "Si", "Si", "Si", "Si", "Si", "Si", "Si", "Si", "Si", "Si", "Si", "Si", "Si", "Si", "Si", "Si", "Si", "Si", "Si", "Si", "Si", "Si", "Si", "Si", "Si", "Si", "Si", "Si", "Si", "Si", "Si", "Si", "Si", "Si", "F", "F", "H", "H", "F", "F", "H", "H"], "positions": [[5.436, 5.436, 2.928], [8.154, 8.154, 2.928], [5.436, 0.0, 2.928], [8.154, 2.718, 2.928], [0.0, 5.436, 2.928], [2.718, 8.154, 2.928], [0.0, 0.0, 2.928], [2.718, 2.718, 2.928], [9.513, 6.795, 4.287], [1.359, 9.513, 4.287], [9.513, 1.359, 4.287], [1.359, 4.077, 4.287], [4.077, 6.795, 4.287], [6.795, 9.513, 4.287], [4.077, 1.359, 4.287], [6.795, 4.077, 4.287], [4.622, 4.638, 2.007], [6.25, 6.233, 2.007], [7.356, 7.339, 2.007], [8.951, 8.968, 2.007], [4.644, 10.056, 2.0], [6.227, 0.815, 2.0], [7.338, 1.927, 2.0], [8.969, 3.509, 2.0], [0.791, 6.251, 2.0], [10.08, 4.62, 2.0], [3.533, 8.945, 2.0], [1.903, 7.362, 2.0], [0.814, 0.798, 2.007], [10.057, 10.074, 2.007], [1.92, 1.904, 2.007], [3.515, 3.532, 2.007], [8.176, 5.413, 5.644], [0.021, 8.133, 5.644], [8.131, 0.023, 5.644], [10.851, 2.739, 5.644], [2.695, 5.458, 5.644], [5.415, 8.175, 5.644], [2.74, 10.849, 5.644], [5.456, 2.697, 5.644], [1.357, 6.797, 7.079], [4.079, 9.511, 7.079], [1.361, 1.357, 6.922], [4.075, 4.079, 6.923], [6.797, 6.793, 6.922], [9.511, 9.515, 6.923], [6.793, 1.361, 7.079], [9.515, 4.075, 7.079], [0.0, 5.436, 8.476], [2.718, 8.154, 8.476], [0.0, 0.001, 8.243], [2.718, 2.718, 8.242], [5.436, 5.437, 8.243], [8.154, 8.154, 8.242], [5.436, 10.872, 8.476], [8.154, 2.718, 8.476], [4.14, 6.721, 9.728], [6.868, 9.449, 9.726], [4.003, 1.423, 9.727], [6.731, 4.151, 9.727], [9.439, 6.859, 9.727], [1.296, 9.587, 9.727], [9.576, 1.286, 9.728], [1.432, 4.014, 9.726], [3.216, 4.938, 10.954], [5.95, 7.64, 10.92], [2.219, 0.499, 10.954], [4.922, 3.233, 10.919], [7.655, 5.935, 10.954], [10.358, 8.668, 10.919], [8.652, 10.373, 10.954], [0.514, 2.204, 10.92], [5.334, 2.82, 12.429], [0.103, 2.617, 12.43], [2.582, 0.136, 12.351], [2.854, 5.299, 12.351], [5.539, 8.053, 12.43], [10.77, 8.256, 12.429], [8.29, 10.735, 12.351], [8.017, 5.572, 12.351]], "held_atoms": [0, 1, 2, 3, 4, 5, 6, 7, 8, 9, 10, 11, 12, 13, 14, 15, 16, 17, 18, 19, 20, 21, 22, 23, 24, 25, 26, 27, 28, 29, 30, 31], "kicked_atoms": [73], "direction_of_the_kick": [0, 0, 1], "moves_of_over_0.2_Å_by_the_end_of_the_trial_at_6.819_eV": {"Si 62": [0.08, 0.1, 0.25], "Si 63": [-0.1, -0.09, 0.25], "Si 71": [-0.01, 0.01, 0.44], "F 73": [0.38, -0.37, 3.12]}}, "run_times": ["r²SCAN relaxation in VASP (80 atoms): 348 s on 32 vCPUs (AMD EPYC).", "single point in VASP (r²SCAN), 9 runs (79 to 80 atoms): 118 to 757 s each on 32 vCPUs (AMD EPYC, Intel Xeon).", "single points of a free atom or molecule in VASP, in several spin states (r²SCAN), 2 runs (1 atoms): 45 to 84 s each on 16 vCPUs (AMD EPYC).", "a leg of a r²SCAN trajectory in VASP, 5 runs (80 atoms): 2,688 to 4,844 s each on 32 vCPUs (AMD EPYC, Intel Xeon).", "single points in VASP (r²SCAN, r²SCAN+rVV10, PBEsol, RPBE), 2 runs (79 to 80 atoms): 147 to 385 s each on 32 vCPUs (AMD EPYC, Intel Xeon).", "single points of a free atom or molecule in VASP, in several spin states (r²SCAN, r²SCAN+rVV10, PBEsol, RPBE) (1 atoms): 59 s on 16 vCPUs (AMD EPYC).", "r²SCAN single point in VASP, with Bader's charges by critic2 (80 atoms): 137 s on 32 vCPUs (AMD EPYC).", "single points in VASP (r²SCAN, HSE06), 2 runs (79 to 80 atoms): 699 to 1,558 s each on 32 vCPUs (Intel Xeon).", "single points of a free atom or molecule in VASP, in several spin states (r²SCAN, HSE06) (1 atoms): 47 s on 16 vCPUs (AMD EPYC)."]}